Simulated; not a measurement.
{"film": "amorphous TiSi₂O₆", "guest": "W", "charge": "+2", "method": "Plane-wave PAW DFT in our DFT code, at Γ, in fixed periodic cells with one added atom of the guest. Many starts were proposed by a learned potential, and r²SCAN found every structure here, with a cutoff of 330 eV, coarse grids and a held total spin. Energies are single points at those structures, with a free spin and the program's search for lower electronic states, in r²SCAN, r²SCAN+rVV10 and PBEsol at 570 eV, and in HSE06 and DD-PBE0 at 510 eV. (The cutoffs are smooth, and the program's warnings quote their upper ends, 10% higher.) Another method may prefer another site, spin or path than r²SCAN's. DD-PBE0 is PBE0 with 1/ε∞ of exact exchange, here 0.37. A full shell with a wide gap was tested for a magnetic state only in r²SCAN. There is no spin–orbit coupling, and no thermal or zero-point term. A cell's highest filled and lowest empty Kohn–Sham levels are given where they lie at the guest, shifted for its images, which can put them outside the gap.", "cells": "The film is modelled by 5 periodic cells, with no surface, which were chosen from 8 for a low energy and a wide gap. They were quenched from the melt, with springs to keep hot anions from pairing: 3 by the learned potential NEP89, under 1 GPa, at a median of about 10 K/ps and 2 by the learned potential PET-MAD-S 1.6 at a median of about 300 K/ps. The learned potential PET-MAD-S 1.6 then annealed each briefly and kept whichever of 210 or more local disturbances lowered it, and r²SCAN+rVV10 relaxed it to zero stress. This record uses 2 of them.", "check_against_measurements": "This film and charge haven't been checked. In the method's main check, which it missed, singly charged ions' barriers in SiO₂ and As₂Se₃ were about a quarter too low. Six looser comparisons were from 56% too low to 31% too high, and four disputed or doubtful measurements were missed by factors of 2 to 9.", "known_errors": "Cells' barriers scatter by a median 21% of their mean. A missed chain leaves a barrier too high, and a missed site too low. Searched twice as hard from another seed, 11 barriers under 2.8 eV moved by a mean of 7% (37% at worst). Higher ones are usually too high: 11 moved by a mean of 12% (39% at worst), mostly downwards. The RPA, at r²SCAN's structures, differed from 113 full shells' barriers by a mean of 4%, and VASP's r²SCAN from 14 barriers by 1%. In cells four times as large, 9 barriers at charge +1 moved by a mean of 1.4%, and 3 other saddles weren't found again. Real films have rarer and deeper traps, and other defects, than a few small cells do.", "film_alone": {"atoms_in_a_cell": {"O": 72, "Si": 24, "Ti": 12}, "density_g_per_cm3": 2.47, "r²SCAN_permittivity_at_Γ_as_a_median_of_three_cells": {"static": 5.7, "optical": 2.7}, "gap_at_Γ_eV": {"r²SCAN": 3.78, "r²SCAN+rVV10": 3.78, "PBEsol": 3.38, "HSE06": 5.08, "DD-PBE0": 7.1}}, "definitions": "A cell's barrier is the highest top on the lowest chain of hops found that takes the guest from its lowest site to a site at least 10 Å away, and counts from the lowest site. The search, in r²SCAN, pulled the guest from the low sites in many directions, ran elastic bands between some of them, converged the saddles that mattered, and relaxed to both sides of each. The other methods were run only at the first site and r²SCAN's one or two highest tops, so they can miss their own highest. It's that atom's own barrier, with no field and no other defect. The charge is the whole cell's, and the barrier has no correction for its images. The film's strain energy is that of its atoms as they stand, with the guest taken away, over the untouched film. Its lasting change compares the last site with the first, each emptied and relaxed. Two of the film's atoms count as bonded up to 0.33 Å over their covalent radii's sum, unless both are Si, Ge, B or P and they share two or more N, O or C neighbours. A bond is listed as broken or made only if their distance also changes by over 0.5 Å, and a metal's contacts with metals, Si or Ge aren't listed.", "this_charge's_mean_energy_over_the_stablest_at_mid-gap_eV": {"r²SCAN": 0.0, "HSE06": 0.0}, "mean_barrier_eV": {"r²SCAN": 4.1, "r²SCAN+rVV10": 4.13, "PBEsol": 4.22, "HSE06": 4.19, "DD-PBE0": 4.4}, "methods_spread_percent_of_r²SCAN's": 7, "methods_agree_on_the_cells'_order": true, "rates": {"about": "log₁₀ of the rate a second of such a move, from each method's mean barrier, with an assumed prefactor of 10¹³ a second, no field, and the film and the charge unchanged. An error of 0.2 eV is 1.5 powers of ten at 400 °C.", "100 °C": {"r²SCAN": -42.4, "r²SCAN+rVV10": -42.8, "PBEsol": -44.0, "HSE06": -43.6, "DD-PBE0": -46.4, "r²SCAN's_slowest_and_fastest_cells": [-61.7, -23.2]}, "400 °C": {"r²SCAN": -17.7, "r²SCAN+rVV10": -17.9, "PBEsol": -18.6, "HSE06": -18.4, "DD-PBE0": -19.9, "r²SCAN's_slowest_and_fastest_cells": [-28.4, -7.0]}}, "by_cell": {"cell 1": {"search": "8 paths that a learned potential proposed, 455 pulls and 19 bands met 349 sites and 42 converged saddles, in 26,102 force calls, of which the last 9,567 gained little or nothing.", "barrier_eV": {"r²SCAN": 5.53, "r²SCAN+rVV10": 5.47, "PBEsol": 5.36, "HSE06": 5.94, "DD-PBE0": 6.21}, "r²SCAN": {"lowest_site": {"film's_bonds_changed": {"broken": {"Ti–O": 2}, "made": {"Ti–O": 3}}, "neighbours_Å": "O 1.91, O 1.97, O 2.01, O 2.08, O 2.09, O 2.13, Ti 2.52", "guest's_Bader_charge_e": 2.23, "cell's_moment_μB": 0, "highest_filled_level": {"over_the_film's_valence_edge_eV": 1.44, "share_on_the_guest": 0.34}, "film's_strain_energy_eV": 5.5, "atoms_within_3.6_Å_of_the_guest_xyz": "O -1.88 -0.30 0.15; O 0.22 -0.65 1.85; O 0.01 0.42 -1.96; O 0.14 -2.00 -0.55; O -0.23 1.89 0.86; O 2.13 0.12 0.01; Ti -0.19 2.28 -1.07; Ti 1.85 -1.80 0.31; O -1.99 2.33 -1.24; Ti 0.00 0.39 3.28; Ti -3.09 0.14 1.35; Si 0.76 2.98 1.63; Ti -1.03 -2.99 -1.56; Si 3.40 0.77 -0.85"}, "highest_top": {"distance_from_the_lowest_site_Å": 8.3, "film's_bonds_changed_since_then": {"broken": {"Ti–O": 8, "Si–O": 1}, "made": {"Ti–O": 9}}, "neighbours_Å": "O 1.89, O 2.09, O 2.13, O 2.15, O 2.18, Ti 2.47, O 2.67, O 2.77", "guest's_Bader_charge_e": 1.96, "cell's_moment_μB": 0.0, "guest's_Hirshfeld_moment_μB": 0.39, "highest_filled_level": {"over_the_film's_valence_edge_eV": 1.61, "share_on_the_guest": 0.32}, "film's_strain_energy_eV": 8.59, "atoms_within_3.6_Å_of_the_guest_xyz": "O 0.53 1.67 0.70; O 0.27 -1.93 0.76; O 2.07 0.21 -0.43; O -0.61 0.95 -1.83; O -2.10 -0.60 -0.09; Ti 1.49 -1.62 -1.12; O 1.33 -0.21 2.30; Si 2.15 1.65 0.34; O 0.14 -1.36 -2.41; O -2.08 2.06 -0.05; Si -2.89 0.79 0.54; Si -1.31 2.40 -1.45; Ti 0.05 -1.47 2.82; Si -0.18 -3.47 0.33; Si -2.70 -2.11 -0.63"}, "hops": [{"top_eV": 3.73, "top_is": "the highest point of a pull or a band, as no saddle converged", "neighbours_at_the_top_Å": "O 1.78, O 1.91, O 2.03, O 2.08, Ti 2.46", "next_site_eV": 1.63, "neighbours_there_Å": "O 1.88, O 1.89, O 1.97, O 1.98, O 2.24, Ti 2.48", "guest_moves_Å": 1.7, "film's_largest_move_Å": 1.7}, {"top_eV": 4.23, "neighbours_at_the_top_Å": "O 1.86, O 1.98, O 2.03, O 2.11, O 2.21, Ti 2.51, O 2.85", "next_site_eV": 3.57, "neighbours_there_Å": "O 1.79, O 1.99, O 2.04, O 2.04, O 2.26", "guest_moves_Å": 1.8, "film's_largest_move_Å": 1.2, "lesser_sites_passed": 1}, {"top_eV": 4.83, "top_is": "the highest point of a pull or a band, as no saddle converged", "neighbours_at_the_top_Å": "O 1.80, O 1.99, O 2.06, O 2.27, O 2.46, O 2.54", "next_site_eV": 2.9, "neighbours_there_Å": "O 1.83, O 1.96, O 2.00, O 2.04", "guest_moves_Å": 0.3, "film's_largest_move_Å": 1.8}, {"top_eV": 4.69, "neighbours_at_the_top_Å": "O 1.82, O 2.00, O 2.00, O 2.08, Ti 2.48, O 2.81", "next_site_eV": 2.29, "neighbours_there_Å": "O 1.86, O 1.88, O 1.95, O 2.22, O 2.35, Ti 2.74", "guest_moves_Å": 2.4, "film's_largest_move_Å": 1.1, "lesser_sites_passed": 4}, {"top_eV": 5.53, "neighbours_at_the_top_Å": "O 1.89, O 2.09, O 2.13, O 2.15, O 2.18, Ti 2.47, O 2.67, O 2.77", "next_site_eV": 3.53, "neighbours_there_Å": "O 1.88, O 1.93, O 2.16, O 2.19, O 2.24, O 2.33, Ti 2.53", "guest_moves_Å": 5.8, "film's_largest_move_Å": 2.2, "lesser_sites_passed": 13}, {"top_eV": 5.22, "top_is": "a site with next to no barrier beside it", "neighbours_at_the_top_Å": "O 1.70, O 2.08, O 2.09, O 2.29, Ti 3.08", "next_site_eV": 4.41, "neighbours_there_Å": "O 1.72, O 1.98, O 2.12, O 2.35, O 2.39", "guest_moves_Å": 1.1, "film's_largest_move_Å": 0.9, "lesser_sites_passed": 1}], "film's_bonds_changed_at_the_end": {"broken": {"Si–O": 1, "Ti–O": 10}, "made": {"Ti–O": 14}}, "lasting_change_in_the_film_eV": 1.05}}, "cell 2": {"search": "5 paths that a learned potential proposed, 239 pulls and 11 bands met 188 sites and 28 converged saddles, in 12,278 force calls, of which the last 5,733 gained little or nothing.", "barrier_eV": {"r²SCAN": 2.68, "r²SCAN+rVV10": 2.79, "PBEsol": 3.08, "HSE06": 2.44, "DD-PBE0": 2.59}, "r²SCAN": {"lowest_site": {"film's_bonds_changed": {"broken": {"Ti–O": 2}, "made": {"Ti–O": 5}}, "neighbours_Å": "O 1.94, O 1.96, O 1.98, O 2.03, O 2.06, Ti 2.38", "guest's_Bader_charge_e": 2.2, "cell's_moment_μB": 0, "highest_filled_level": {"over_the_film's_valence_edge_eV": 1.52, "share_on_the_guest": 0.25}, "film's_strain_energy_eV": 8.22, "atoms_within_3.6_Å_of_the_guest_xyz": "O -0.47 1.52 -1.11; O 1.95 0.15 0.10; O -0.48 -1.02 -1.63; O -0.02 0.57 1.95; O -0.48 -1.73 1.01; Ti 1.58 -1.22 -1.31; Ti -0.05 0.48 -2.78; Ti -0.77 -0.78 2.92; O 1.39 -2.87 -0.53; Si 0.33 -3.15 0.65; Si 3.20 1.21 0.35; O -3.44 -0.09 0.82; O 1.70 -0.39 -3.09"}, "highest_top": {"distance_from_the_lowest_site_Å": 3.7, "film's_bonds_changed_since_then": {"broken": {"Ti–O": 8}, "made": {"Ti–O": 4}}, "neighbours_Å": "O 1.76, O 1.84, O 2.03, Ti 2.52, O 2.77", "guest's_Bader_charge_e": 1.74, "cell's_moment_μB": 0, "highest_filled_level": {"over_the_film's_valence_edge_eV": 0.65, "share_on_the_guest": 0.46}, "lowest_empty_level": {"over_the_film's_valence_edge_eV": 2.27, "share_on_the_guest": 0.18}, "film's_strain_energy_eV": 9.77, "atoms_within_3.6_Å_of_the_guest_xyz": "O 0.79 -0.01 1.57; O -1.71 -0.20 -0.65; O 1.74 0.37 -0.97; Ti 1.90 -1.57 -0.51; Ti 1.57 2.25 -0.04; O 0.68 -1.65 -2.13; O -1.76 0.06 2.44; Ti -0.23 -0.46 3.16; O 0.83 2.75 1.55; O 1.96 -2.40 1.05; Si -2.98 -1.02 -1.29; O 0.88 3.14 -1.42; Ti 1.56 -0.02 -3.21; O 0.03 -2.25 2.80"}, "hops": [{"top_eV": 2.11, "top_is": "the highest point of a pull or a band, as no saddle converged", "neighbours_at_the_top_Å": "O 1.87, O 2.06, O 2.10, O 2.11", "next_site_eV": 0.93, "neighbours_there_Å": "O 1.87, O 1.93, O 1.94, O 2.19, O 2.23", "guest_moves_Å": 1.4, "film's_largest_move_Å": 1.5, "lesser_sites_passed": 2}, {"top_eV": 2.02, "top_is": "the highest point of a pull or a band, as no saddle converged", "neighbours_at_the_top_Å": "O 2.00, O 2.02, O 2.03, O 2.15, O 2.20, O 2.30", "next_site_eV": 1.2, "neighbours_there_Å": "O 1.99, O 2.02, O 2.04, O 2.18, O 2.20", "guest_moves_Å": 1.3, "film's_largest_move_Å": 1.5}, {"top_eV": 2.68, "neighbours_at_the_top_Å": "O 1.76, O 1.84, O 2.03, Ti 2.52, O 2.77", "next_site_eV": 0.54, "neighbours_there_Å": "O 1.80, O 1.91, O 2.09, O 2.23, O 2.25, Ti 2.50", "guest_moves_Å": 3.6, "film's_largest_move_Å": 1.0, "lesser_sites_passed": 9}, {"top_eV": 2.32, "neighbours_at_the_top_Å": "O 1.82, O 1.96, O 2.12, Ti 2.59", "next_site_eV": 2.02, "neighbours_there_Å": "O 1.86, O 1.93, O 2.14, O 2.29, Ti 2.48", "guest_moves_Å": 1.0, "film's_largest_move_Å": 1.4, "lesser_sites_passed": 3}, {"top_eV": 2.61, "neighbours_at_the_top_Å": "O 2.00, O 2.02, O 2.11, O 2.28, O 2.57", "next_site_eV": 1.52, "neighbours_there_Å": "O 1.95, O 2.00, O 2.02, O 2.06", "guest_moves_Å": 3.2, "film's_largest_move_Å": 1.1, "lesser_sites_passed": 2}, {"top_eV": 2.19, "neighbours_at_the_top_Å": "O 1.95, O 1.98, O 2.09, O 2.12, O 2.59", "next_site_eV": 2.12, "neighbours_there_Å": "O 1.98, O 2.04, O 2.08, O 2.10, O 2.35", "guest_moves_Å": 1.8, "film's_largest_move_Å": 0.7, "lesser_sites_passed": 1}], "film's_bonds_changed_at_the_end": {"broken": {"Ti–O": 6}, "made": {"Ti–O": 5}}, "lasting_change_in_the_film_eV": -1.33}}}, "doubts": ["Some of these results are doubtful; see the notes after them."], "notes_on_the_results": {"doubts": ["At the lowest site in cell 1, the state in DD-PBE0 has opposite spins on different atoms, but the structure was found without spin.", "At the highest top in cell 1, in DD-PBE0, much of the spin lies in the film, away from the guest.", "At the highest top in cell 1, the state in r²SCAN, r²SCAN+rVV10, HSE06 and DD-PBE0 has opposite spins on different atoms, but the structure was found without spin.", "At the lowest site in cell 2, the state in HSE06 and DD-PBE0 has opposite spins on different atoms, but the structure was found without spin.", "At the highest top in cell 2, the state in DD-PBE0 has opposite spins on different atoms, but the structure was found without spin."]}, "run_times": ["further relaxations at one charge, in r²SCAN at the searches' cutoff, in our DFT code, 2 runs (109 atoms): 132 to 166 s each on one H100.", "a stretch of the search for hops, in r²SCAN at the searches' cutoff, in our DFT code, 5 runs (109 atoms): 421 to 1,719 s each on one H100.", "searches for saddles and their ends with a learned potential, and not DFT, 4 runs (109 atoms): 532 to 635 s each on one shared H100.", "saddles from proposed paths, in r²SCAN at the searches' cutoff, in our DFT code, 2 runs (109 atoms): 238 to 393 s each on one H100.", "single points in r²SCAN, with the search for lower states, in our DFT code, 8 runs (108 to 109 atoms): 75 to 2,403 s each on 8 vCPUs (AMD EPYC 9755).", "single points in r²SCAN, then r²SCAN+rVV10, then PBEsol, with the search for lower states, in our DFT code, 5 runs (109 atoms): 493 to 710 s each on 8 vCPUs (AMD EPYC 9755).", "single points in HSE06, then DD-PBE0, with the search for lower states, in our DFT code, 5 runs (109 atoms): 61 to 208 s each on one H100.", "relaxations of the film with the guest taken out, in r²SCAN at the searches' cutoff, in our DFT code, 2 runs (108 atoms): 473 to 505 s each on 4 vCPUs (AMD EPYC 9755).", "bands that could complete a lower chain, in r²SCAN at the searches' cutoff, in our DFT code (109 atoms): 93 s on one H100."]}